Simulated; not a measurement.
{"formula": "Mg3Ru3Ge2Si", "space_group": "P-62m", "property": "electric field gradients and quadrupole couplings", "method": {"name": "r²SCAN", "program": "dft", "known_error": "In our tests on 74 crystals, 83 quadrupole couplings of various elements lay typically 10% from the measured ones, and within 25% four times in five, though small ones can be far off."}, "notes": ["The gradients are for atoms at rest. Vzz is the tensor's principal value of largest size. A coupling is the size of eQVzz/h, for the isotope's tabulated quadrupole moment Q (Stone, IAEA, INDC(NDS)-0833, 2021)."], "caution": "Some of these results are doubtful; see the notes after them.", "structure": {"cell": {"a": 6.877, "c": 3.277}, "sites": [["Mg", "3f", 0.385, 0, 0], ["Ru", "3g", 0.7397, 0, 0.5], ["Ge", "2d", "1/3", "2/3", 0.5], ["Si", "1a", 0, 0, 0]], "relaxed_in": "r²SCAN", "starting_structure": "a guess, made by putting other elements into another crystal's structure, and relaxing or resizing it with learned potentials"}, "values": {"sites": {"Mg": {"Vzz_1e21_V_per_m2": -1.06, "asymmetry": 0.26, "Vzz_axis": "at right angles to c (towards a neighbouring Si)", "isotope": "25Mg", "quadrupole_coupling_size_MHz": 5.11, "highest_NQR_line_MHz": 1.51}, "Ru": {"Vzz_1e21_V_per_m2": 5.19, "asymmetry": 0.07, "isotope": "101Ru", "quadrupole_coupling_size_MHz": 57.7, "highest_NQR_line_MHz": 17.3}, "Ge": {"Vzz_1e21_V_per_m2": 17.7, "asymmetry": 0.0, "isotope": "73Ge", "quadrupole_coupling_size_MHz": 84.1, "highest_NQR_line_MHz": 14.0}, "Si": {"Vzz_1e21_V_per_m2": -1.06, "asymmetry": 0.0}}}, "ground_state": {"method": "r²SCAN", "program": "dft", "energy_above_hull_meV_per_atom": 7, "magnetic_order": "none"}, "notes_on_the_results": {"notes": ["At Ru, Ge and Si, a coarser mesh of k-points may change the gradient by up to a quarter, or by 0.04 × 10²¹ V/m² where it is small."]}, "run_times": {"this_property": ["r²SCAN single point with electric field gradients (9 atoms, 3,600 k-points): 21 s on 16 vCPUs (AMD EPYC).", "r²SCAN single point with electric field gradients (9 atoms, 1,900 k-points): 41 s on 4 vCPUs (AMD EPYC).", "Together these used 8.3 vCPU-minutes."]}}